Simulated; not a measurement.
{"property": "hyperfine couplings of a paramagnetic defect, as ESR and ENDOR would see them", "host": "hafnon, HfSiO₄", "formula": "HfSiO4", "defect": "a vacancy of O", "symbol": "v_O", "charge": -1, "spin_S": "1/2", "method": "Every coupling is calculated by DFT, and not measured, in the plane-wave PAW program VASP 6.6.1 (a patched build), with the tensors as in Szász, Hornos, Marsman and Gali (Phys. Rev. B 88, 075202). Each is under its method's name: the screened hybrid HSE06; DD-PBE0, an unscreened hybrid with a share of 1/ε∞ = 0.269 of exact exchange (with ε∞ from r²SCAN in our DFT code); the meta-GGA r²SCAN; or the GGA PBEsol. With less exact exchange a trapped carrier tends to spread further. The cell has 180 sites, on r²SCAN's lattice from our DFT code, with the Γ point alone, a cutoff of 400 eV and the PAW files Hf_sv, O and Si_GW. The starting structure and the spin came from an earlier search over sites, shapes and spins, in r²SCAN and HSE06 in our DFT code. HSE06 relaxed it at that spin, aiming at forces under 0.05 eV/Å. Each method was then made self-consistent at that one structure and spin, from HSE06's orbitals. The contact term includes VASP's perturbative term for the core's polarisation at O, which VASP finds with a GGA's potential in every method. It leaves out the frozen core's polarisation at Hf and Si. No quadrupole coupling is given for Hf, as the field gradient there depends too much on the PAW file or on spin–orbit coupling. The calculation is scalar-relativistic, with no spin–orbit coupling, and so has no g shift and no orbital term. It has no vibrations either. Nuclear spins, moments and abundances are from EasySpin's table, after Stone (IAEA INDC(NDS)-0658 and 0650).", "lab_check": "Couplings of a host's own d metal, or of a guest like it, with spin in its d shell are hardly checked, and may be as poor as those of other transition metals. For transition-metal guests' own nuclei, the method missed its check against 28 measured couplings: HSE06's median error in a coupling's size was 39%, with 8 within 30%. DD-PBE0's was 39%, r²SCAN's 51% and PBEsol's 48%. Even the 16 d³ and d⁵ ions of V to Fe, which have little orbital moment, were all too small in size in HSE06, by 30 to 57%. The 5 d⁷ and d⁸ ions of Co, Ni and Cu, whose orbital term is left out, were all too large, by 15 to 216%. For nuclei other than transition-metal guests' own, the method passed its check against 73 measured couplings of 45 centres: HSE06's median error in a coupling's size was 7%, with 65 within 30%. DD-PBE0's was 7%, r²SCAN's 10% and PBEsol's 19%. HSE06's median error in 16 measured quadrupole couplings' sizes was 8%, and 58 of 71 centres had the point group of their source's model. Signs weren't checked, and many of the measured values were read from abstracts or from others' tables. Another 8 measured centres have no finished calculation.", "known_error": "In tests in HSE06 on a few centres, the largest coupling of the atom with the most spin changed by up to 7% in a cell twice as large (5 centres, in SiC, AlN, Si₃N₄ and HfO₂), by up to 3% with a higher cutoff and finer grids (9 centres), and by under 1% when relaxed further (10). In the first two of those tests, weaker couplings changed by up to 11% and 6%. All of those were at the Γ point. For five more centres in smaller cells of InGaZnO₄, In₂O₃ and ZnO, three of them at a mean-value point, the higher cutoff and finer grids changed none by over 4%. In narrower gaps the spin reaches further, and the errors are larger: for Se⁺ in Si, in PBEsol, 512 sites on a mesh changed the nearest Si's coupling by about 20%, and a weaker one by over a factor of two. Each PAW file was tested on a few small radicals or free ions, against all-electron X2C in PySCF in the same functional, with the coupling's operator by our own code. Each isotope below has VASP's error in a for the worst test with s-like spin, and for the worst with pure p or d spin, whose a comes from polarisation alone, where there was such a test. Those errors are percentages of the all-electron HSE06 value, and a positive one lies on the side away from zero. With p or d spin, much of r²SCAN's and PBEsol's difference from HSE06 in a is this error in the core's treatment, so b and the atoms' spins compare the functionals more fairly. The field gradients weren't tested in that way. Quadrupole couplings of B, Zn, Ga, Ge and In may be somewhat off. Searching 61 defects again, with three times the random moves, found a lower state at 7 of their 183 stable charges (4%).", "definitions": "Couplings are for H = S·A·I, with the state's whole spin S, and include the sign of the isotope's magnetic moment. The isotropic part a is the contact term. The axial part b is half of the dipolar principal value of largest size, so an axial tensor has a + 2b along its axis and a − b across it. At g = 2, 28.0 MHz splits a line by 1 mT. Vzz is the electric field gradient's principal value of largest size, and η is |Vxx − Vyy|/|Vzz|. In the methods other than HSE06, b and Vzz are from the principal values whose axes lie nearest to HSE06's. An atom's spin is the net spin, in electrons, of all the space that is nearer to it than to any other atom, so a vacancy's is shared among its neighbours. The parts by angular momentum are those within its PAW sphere, which misses much of a diffuse orbital and can take in some of a neighbour's. Places are in Å from the defect's middle. They and the axes are in the Cartesian frame of the primitive cell below. A small v is a vacancy.", "notes": ["In the search this charge was never the lowest, at any Fermi level in the gap, so it would be seen only out of equilibrium, as after light or irradiation.", "Spin lies in the d shell of Hf. Except in high-spin d⁵ and octahedral d³, the missing orbital term can change its couplings by up to a factor of three, or even their sign."], "structure_in_HSE06": {"in_words": "A 3-fold site of O is empty. Of the host's other atoms, these have drawn together: Hf–Si from 3.61 to 2.91 Å.", "atoms_as_element_x_y_z_spin": ["Si -0.93 0.00 -0.99 0.09", "Hf 1.69 0.00 0.27 0.39", "O -2.29 0.00 0.01 0.01", "Hf -1.22 0.00 1.94 0.22", "O 0.86 0.00 2.33 0.06", "O -1.17 -1.21 -2.15 0.01", "O -1.17 1.21 -2.15 0.01", "O -1.19 2.08 1.51 0.01", "O -1.19 -2.08 1.51 0.01", "O 2.08 -1.24 -1.55 0.04", "O 2.08 1.24 -1.55 0.04"]}, "spin_on_all_atoms_by_element": {"HSE06": {"Hf": 0.63, "O": 0.26, "Si": 0.11}, "DD-PBE0": {"Hf": 0.63, "O": 0.26, "Si": 0.11}, "r²SCAN": {"Hf": 0.63, "O": 0.26, "Si": 0.11}, "PBEsol": {"Hf": 0.61, "O": 0.27, "Si": 0.12}}, "isotopes": {"¹⁷⁷Hf": {"I": "7/2", "γ/2π_MHz/T": 1.728, "Q_barn": 3.37, "natural_abundance_percent": 18.6, "tests_on_radicals": {"with pure d spin": "none", "with s-like spin": {"all_electron_a_in_HSE06_MHz": 511, "VASP's_error_percent": {"HSE06": 10, "r²SCAN": 10, "PBEsol": 12}}, "VASP's_error_in_b_in_HSE06_percent": -7}}, "²⁹Si": {"I": "1/2", "γ/2π_MHz/T": -8.465, "natural_abundance_percent": 4.6832, "tests_on_radicals": {"with s-like spin": {"all_electron_a_in_HSE06_MHz": -416, "VASP's_error_percent": {"HSE06": 1, "r²SCAN": -5, "PBEsol": 2}}, "with pure p spin": {"all_electron_a_in_HSE06_MHz": -145, "VASP's_error_percent": {"HSE06": 3, "r²SCAN": -15, "PBEsol": 8}}, "VASP's_error_in_b_in_HSE06_percent": -1}}, "¹⁷O": {"I": "5/2", "γ/2π_MHz/T": -5.774, "Q_barn": -0.0256, "natural_abundance_percent": 0.038, "tests_on_radicals": {"with s-like spin": {"all_electron_a_in_HSE06_MHz": -275, "VASP's_error_percent": {"HSE06": 3, "r²SCAN": 15, "PBEsol": 6}}, "with pure p spin": {"all_electron_a_in_HSE06_MHz": -58.8, "VASP's_error_percent": {"HSE06": 5, "r²SCAN": 69, "PBEsol": 19}}, "VASP's_error_in_b_in_HSE06_percent": 2}}}, "about_the_shells": "No symmetry was imposed on the runs. The approximate point group has those of the crystal's operations that keep the nearby atoms within 0.07 Å (0.2 Å in a flexible network, if its bonds match), and the main spins and their couplings within 15%, in HSE06 or on a mesh if one was run. Spins and tensors are averaged over it, since the supercell and its k-point often have less symmetry than the defect. Where they split like nuclei by more than that, the group found is too low. A shell is the nuclei of one element that lie about as far from the defect's middle and whose principal values match within about 5% of the largest, by symmetry or by chance. Its values are their mean, and its place, neighbours and axis are those of one of them. Only the defect's own atoms, those with the most spin and the most strongly coupled are given, and none that lies nearly as close to the defect's image in the next cell. The values are for one frozen structure, whose spin can be gathered on fewer atoms than ESR finds. A real centre that hops or tunnels between like distortions shows their average, and one on another of the host's sites may differ.", "approximate_point_group": "Cs", "shells": [{"nucleus": "¹⁷⁷Hf", "count": 1, "place_Å": "-1.22 0.00 1.94", "from_the_nearest_atom_with_the_most_spin_Å": 3.36, "neighbours": "7 O at 2.11 to 2.26 Å", "spin_on_each_atom": {"HSE06": 0.224, "DD-PBE0": 0.223, "r²SCAN": 0.235, "PBEsol": 0.216}, "spin_in_its_sphere_in_HSE06": {"s": 0.003, "p": 0.005, "d": 0.167}, "isotropic_a_MHz": {"HSE06": 70.0, "DD-PBE0": 70.2, "r²SCAN": 72.4, "PBEsol": 70.7}, "axial_b_MHz": {"HSE06": 8.59, "DD-PBE0": 8.68, "r²SCAN": 8.02, "PBEsol": 9.21}, "principal_values_in_HSE06_MHz": [87.1, 65.8, 57.0], "axis_of_b_in_HSE06": "-0.55 0.00 0.84"}, {"nucleus": "¹⁷⁷Hf", "count": 1, "role": "the one with the most spin in HSE06", "place_Å": "1.69 0.00 0.27", "neighbours": "7 O at 2.14 to 2.76 Å", "spin_on_each_atom": {"HSE06": 0.39, "DD-PBE0": 0.392, "r²SCAN": 0.373, "PBEsol": 0.355}, "spin_in_its_sphere_in_HSE06": {"s": 0.002, "p": 0.003, "d": 0.323}, "isotropic_a_MHz": {"HSE06": -51.2, "DD-PBE0": -52.4, "r²SCAN": -49.8, "PBEsol": -28.6}, "axial_b_MHz": {"HSE06": -9.1, "DD-PBE0": -9.24, "r²SCAN": -7.33, "PBEsol": -9.07}, "principal_values_in_HSE06_MHz": [-69.4, -44.7, -39.5], "axis_of_b_in_HSE06": "0.00 1.00 0.00"}, {"nucleus": "²⁹Si", "count": 1, "place_Å": "2.08 0.00 3.41", "from_the_nearest_atom_with_the_most_spin_Å": 3.16, "neighbours": "4 O at 1.59 to 1.64 Å", "spin_on_each_atom": {"HSE06": 0.008, "DD-PBE0": 0.008, "r²SCAN": 0.008, "PBEsol": 0.009}, "spin_in_its_sphere_in_HSE06": {"s": 0.003, "p": 0.004, "d": 0.001}, "isotropic_a_MHz": {"HSE06": -25.6, "DD-PBE0": -25.6, "r²SCAN": -25.7, "PBEsol": -25.7}, "axial_b_MHz": {"HSE06": -1.81, "DD-PBE0": -1.82, "r²SCAN": -1.84, "PBEsol": -1.88}, "principal_values_in_HSE06_MHz": [-29.2, -24.0, -23.5], "axis_of_b_in_HSE06": "0.93 0.00 0.37"}, {"nucleus": "¹⁷O", "count": 2, "place_Å": "2.08 -1.24 -1.55", "from_the_nearest_atom_with_the_most_spin_Å": 2.24, "neighbours": "1 Si at 1.62 Å and 2 Hf at 2.10 to 2.24 Å", "spin_on_each_atom": {"HSE06": 0.04, "DD-PBE0": 0.04, "r²SCAN": 0.04, "PBEsol": 0.039}, "spin_in_its_sphere_in_HSE06": {"s": 0.001, "p": 0.015}, "isotropic_a_MHz": {"HSE06": -11.7, "DD-PBE0": -11.9, "r²SCAN": -14.5, "PBEsol": -10.8}, "core's_part_of_a_in_HSE06_MHz": 2.58, "axial_b_MHz": {"HSE06": -3.88, "DD-PBE0": -3.92, "r²SCAN": -3.96, "PBEsol": -3.62}, "principal_values_in_HSE06_MHz": [-19.5, -7.91, -7.73], "axis_of_b_in_HSE06": "0.94 -0.35 -0.02", "quadrupole_coupling_eQVzz/h_MHz": {"HSE06": -3.07, "DD-PBE0": -3.08, "r²SCAN": -2.88, "PBEsol": -2.72}, "η_in_HSE06": 0.82}, {"nucleus": "²⁹Si", "count": 1, "place_Å": "-0.93 0.00 -0.99", "from_the_nearest_atom_with_the_most_spin_Å": 2.91, "neighbours": "3 O at 1.69 Å", "spin_on_each_atom": {"HSE06": 0.093, "DD-PBE0": 0.093, "r²SCAN": 0.091, "PBEsol": 0.102}, "spin_in_its_sphere_in_HSE06": {"p": 0.006, "d": 0.012}, "isotropic_a_MHz": {"HSE06": -3.16, "DD-PBE0": -1.69, "r²SCAN": -2.41, "PBEsol": -40.2}, "axial_b_MHz": {"HSE06": -7.59, "DD-PBE0": -7.64, "r²SCAN": -8.21, "PBEsol": -6.68}, "principal_values_in_HSE06_MHz": [-18.3, 8.12, 0.74], "axis_of_b_in_HSE06": "0.90 0.00 -0.43"}, {"nucleus": "¹⁷O", "count": 1, "place_Å": "3.37 0.00 2.47", "from_the_nearest_atom_with_the_most_spin_Å": 2.76, "neighbours": "1 Si at 1.59 Å and 2 Hf at 2.02 to 2.76 Å", "spin_on_each_atom": {"HSE06": 0.017, "DD-PBE0": 0.017, "r²SCAN": 0.017, "PBEsol": 0.018}, "spin_in_its_sphere_in_HSE06": {"s": 0.001, "p": 0.007}, "isotropic_a_MHz": {"HSE06": -13.0, "DD-PBE0": -13.1, "r²SCAN": -13.6, "PBEsol": -12.9}, "core's_part_of_a_in_HSE06_MHz": 1.05, "axial_b_MHz": {"HSE06": -1.7, "DD-PBE0": -1.72, "r²SCAN": -1.87, "PBEsol": -1.78}, "principal_values_in_HSE06_MHz": [-16.4, -11.3, -11.3], "axis_of_b_in_HSE06": "0.53 0.00 0.85", "quadrupole_coupling_eQVzz/h_MHz": {"HSE06": -3.37, "DD-PBE0": -3.38, "r²SCAN": -3.14, "PBEsol": -2.99}, "η_in_HSE06": 0.03}, {"nucleus": "¹⁷O", "count": 1, "place_Å": "0.86 0.00 2.33", "from_the_nearest_atom_with_the_most_spin_Å": 2.22, "neighbours": "1 Si at 1.63 Å and 2 Hf at 2.11 to 2.22 Å", "spin_on_each_atom": {"HSE06": 0.061, "DD-PBE0": 0.061, "r²SCAN": 0.06, "PBEsol": 0.058}, "spin_in_its_sphere_in_HSE06": {"s": 0.001, "p": 0.001}, "isotropic_a_MHz": {"HSE06": -10.9, "DD-PBE0": -11.3, "r²SCAN": -16.1, "PBEsol": -9.57}, "core's_part_of_a_in_HSE06_MHz": -0.01, "axial_b_MHz": {"HSE06": -2.41, "DD-PBE0": -2.46, "r²SCAN": -2.45, "PBEsol": -2.16}, "principal_values_in_HSE06_MHz": [-15.7, -8.48, -8.46], "axis_of_b_in_HSE06": "0.32 0.00 0.95", "quadrupole_coupling_eQVzz/h_MHz": {"HSE06": -3.41, "DD-PBE0": -3.41, "r²SCAN": -3.25, "PBEsol": -3.13}, "η_in_HSE06": 0.58}, {"nucleus": "¹⁷O", "count": 2, "place_Å": "-1.17 -1.21 -2.15", "from_the_nearest_atom_with_the_most_spin_Å": 3.94, "neighbours": "1 Si at 1.69 Å and 2 Hf at 2.09 to 2.23 Å", "spin_on_each_atom": {"HSE06": 0.011, "DD-PBE0": 0.011, "r²SCAN": 0.011, "PBEsol": 0.012}, "spin_in_its_sphere_in_HSE06": {"s": 0.001, "p": 0.005}, "isotropic_a_MHz": {"HSE06": -11.3, "DD-PBE0": -11.3, "r²SCAN": -12.4, "PBEsol": -12.7}, "core's_part_of_a_in_HSE06_MHz": 0.79, "axial_b_MHz": {"HSE06": -1.54, "DD-PBE0": -1.56, "r²SCAN": -1.65, "PBEsol": -1.53}, "principal_values_in_HSE06_MHz": [-14.4, -9.92, -9.61], "axis_of_b_in_HSE06": "0.71 0.50 0.49", "quadrupole_coupling_eQVzz/h_MHz": {"HSE06": 2.85, "DD-PBE0": 2.84, "r²SCAN": 2.61, "PBEsol": 2.54}, "η_in_HSE06": 0.99}], "agreement_between_methods": {"about": "Each is against HSE06. The overlap is 1 − Σ|s − s′|/Σ(|s| + |s′|) over all atoms, and is 1 where their spins are the same. The counts and the mean are over the shells above that have a principal value of 5 MHz or more in HSE06, and the mean is of the changes' sizes, in the principal value whose axis lies nearest to that of HSE06's largest. DD-PBE0 has nearly HSE06's share of exact exchange in this host, so their agreement is little test.", "DD-PBE0": {"overlap_of_the_atoms'_spins": 1.0, "shells_with_the_same_sign_of_a": "8 of 8", "same_strongest_shell": true, "mean_change_in_the_largest_principal_value_percent": 2}, "r²SCAN": {"overlap_of_the_atoms'_spins": 0.98, "shells_with_the_same_sign_of_a": "8 of 8", "same_strongest_shell": true, "mean_change_in_the_largest_principal_value_percent": 9}, "PBEsol": {"overlap_of_the_atoms'_spins": 0.95, "shells_with_the_same_sign_of_a": "8 of 8", "same_strongest_shell": true, "mean_change_in_the_largest_principal_value_percent": 32}}, "host_crystal": {"space_group": "I4_1/amd", "primitive_cell_Å": ["3.2906 3.2906 2.9854", "-3.2906 -3.2906 2.9854", "3.2906 -3.2906 -2.9854"], "supercell_matrix": [[3, 1, 1], [-1, 0, 2], [-2, -3, -2]], "nearest_image_Å": 13.7}, "run_times": ["a rough start in PBEsol or PBEsol+U, an HSE06 relaxation, and the couplings in HSE06 and then in the three other methods, in VASP (179 atoms): 24,700 s on 16 vCPUs (AMD EPYC)."]}